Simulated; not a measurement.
{"formula": "Zr3PtAu2Al3", "space_group": "P-62m", "property": "orbital make-up of the electronic states", "method": {"name": "r²SCAN, with Löwdin's projections of the states", "program": "our DFT code", "known_error": "In our tests on 61 crystals, our DFT code and VASP agreed within 0.05 eV on a centre and 1 point on a share nine times in ten, but another choice of orbitals often changes a share by 10 to 60% of itself, and typically moves a centre by 0.1 eV, or by 0.3 for an early metal's d and 0.7 for a metal's p."}, "notes": ["Our DFT code projects the states on free atoms' orbitals, made orthogonal by Löwdin's method, and our own script averages over energy, so counts and shares are approximate.", "A shell's centre is the mean energy of the middle 80% of its filled states, over all its element's atoms, and its marks are the means around their 10% and 90% points. Its count includes its share of the bonds, so a formally empty shell has one too.", "Energies are from the Fermi level, and states are counted down to −12 eV, or −17 for Zr 4d and Al 3p. A shell may have gaps between its marks, so its centre is a mean and needn't be a level. Weight in a distant band can pull a mark far out, and the centre too.", "Densities of states are of both spins, and are converged to about 5%, except beside narrow peaks and in dips. Those at the Fermi level are averaged over about 0.1 eV, so beside a steep edge they take in its tail.", "The rest of the states lies in shells that aren't named, such as most elements' outer s, or in no orbital, as between the atoms. Most metals' empty p shells aren't projected on, so their neighbours' counts and shares take in part of that weight.", "These states are calculated without spin–orbit coupling, which would split Au 5d and Pt 5d."], "values": {"filled_shells": {"Zr 4d": {"electrons_per_atom": 3.0, "centre_eV": -2.3, "lower_mark_eV": -6.1, "upper_mark_eV": -0.4}, "Pt 5d": {"electrons_per_atom": 8.9, "centre_eV": -4.55, "lower_mark_eV": -5.8, "upper_mark_eV": -2.9}, "Au 5d": {"electrons_per_atom": 9.4, "centre_eV": -5.7, "lower_mark_eV": -6.4, "upper_mark_eV": -4.5}, "Al 3p": {"electrons_per_atom": 2.5, "centre_eV": -3.34, "lower_mark_eV": -7.1, "upper_mark_eV": -0.7}}, "states_at_the_fermi_level_per_eV_per_atom": 0.32, "mean_states_per_eV_per_atom_in_ranges_from_the_fermi_level": {"−1.5 to 0 eV": 0.66, "−0.3 to 0 eV": 0.38, "0 to 0.3 eV": 0.32, "0 to 1.5 eV": 0.53}, "shares_at_the_fermi_level_percent": {"Zr 4d": 61, "Al 3p": 19, "Au 5d": 6, "Pt 5d": 3, "the rest": 10}, "states_at_the_fermi_level_per_eV_per_atom_of_its_element": {"Zr 4d": 0.59, "Pt 5d": 0.096, "Au 5d": 0.088, "Al 3p": 0.19}}, "structure": {"cell": {"a": 6.786, "c": 4.115}, "sites": [["Zr", "3f", 0.4112, 0, 0], ["Pt", "1a", 0, 0, 0], ["Au", "2d", "1/3", "2/3", 0.5], ["Al", "3g", 0.7565, 0, 0.5]], "relaxed_in": "r²SCAN", "starting_structure": "a calculated one from the Open Quantum Materials Database"}, "ground_state": {"method": "r²SCAN", "program": "our DFT code", "energy_above_hull_meV_per_atom": 0, "magnetic_order": "none"}, "notes_on_the_results": {"notes": ["Within 1.5 eV of the Fermi level the density of states, per eV and atom and averaged over about 0.1 eV, is highest (1.14) at +0.90 eV. It stays above half of that from +0.68 to +1.23 eV. Within 1.5 eV of the Fermi level it is lowest (0.21) at +0.35 eV."]}, "run_times": {"this_property": ["Our DFT code, r²SCAN single point with density of states (9 atoms, 324 k-points, 1,936-point k-mesh for the density of states): 77 s on 4 vCPUs (AMD EPYC)."]}}